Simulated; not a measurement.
{"formula": "BaZnBi2", "space_group": "P4/nmm", "property": "Bader charges", "method": {"name": "r²SCAN+rVV10, with Bader's analysis of the density", "program": "our DFT code", "known_error": "In our tests on over 100 crystals, our DFT code's and VASP's mean charges of an element differed by 0.01 e in the median, and by about 0.3 e at most, in perchlorates, where our DFT code's match a calculation with all the electrons."}, "notes": ["Sites are numbered by element in the order of the structure's list, and are given only where an element's atoms differ by 0.05 e or more.", "A Bader charge is not an oxidation state: in a salt it's usually smaller, and in an alloy it also counts how the atoms share the space.", "Our own script averages the atoms' charges, and gives any maximum of the density on a bond between two like atoms of a non-metal or metalloid to those atoms.", "Electrons between the atoms, as in an electride, count as an atom's unless the density has a maximum there.", "The values leave out spin–orbit coupling."], "values": {"mean_charges_e": {"Ba": 1.25, "Zn": 0.21, "Bi": -0.73}, "charges_of_unlike_sites_e": {"Bi1": -0.55, "Bi2": -0.91}, "mean_basin_volumes_Å3": {"Ba": 28.7, "Zn": 18.4, "Bi": 39.7}}, "structure": {"origin_choice": 2, "cell": {"a": 4.61, "c": 11.913}, "sites": [["Ba", "2c", 0.25, 0.25, 0.2594], ["Zn", "2a", 0.75, 0.25, 0], ["Bi", "2b", 0.75, 0.25, 0.5], ["Bi", "2c", 0.25, 0.25, 0.8609]], "relaxed_in": "r²SCAN+rVV10", "starting_structure": "a calculated one from the Alexandria database"}, "ground_state": {"method": "r²SCAN+rVV10", "program": "our DFT code", "energy_above_hull_meV_per_atom": 3, "magnetic_order": "none"}, "notes_on_the_results": {"notes": ["The remaining notes are on the crystal's structure and ground state.", "Spin–orbit coupling takes the ground state's density of states at the Fermi level from 0.15 to 0.21 per eV per atom."]}, "run_times": {"this_property": ["Our DFT code, r²SCAN+rVV10 single point with Bader charges (8 atoms, 384 k-points): 21 s on 4 vCPUs (AMD EPYC)."]}}